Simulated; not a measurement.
{"formula": "Ba3CaOs2O9", "space_group": "P-3m1", "property": "refractive index and optical absorption", "method": {"name": "r²SCAN by independent particles, moved to HSE06's gap, without excitons, local fields, phonons or spin–orbit coupling", "program": "dft", "known_error": "We have no test on magnets, and in our tests on 54 other crystals with direct gaps over 1.2 eV, it missed the refractive index measured below the gap by 3% on average."}, "notes": ["Spin–orbit coupling, which is left out, may change the gap and this spectrum.", "The onsets share the error of HSE06's gap. In our one test on a magnet of a 4d or 5d metal HSE06's gap was about 2 eV wider than the measured one, and in 44 magnetic insulators of 3d metals it missed by 0.7 eV on average.", "The remaining notes are on the crystal's structure and ground state.", "With spin–orbit coupling a gap in r²SCAN is usually too narrow, so it needn't be nearer the real one than the gap without.", "The magnetic orders were compared without spin–orbit coupling, which is strong on Os, and can change which is lowest.", "r²SCAN can choose the wrong magnetic order, or give one to a crystal that really has none."], "caution": "Some of these results are doubtful; see the notes after them.", "structure": {"cell": {"a": 5.831, "c": 7.161}, "sites": [["Ba", "1a", 0, 0, 0], ["Ba", "2d", "1/3", "2/3", 0.3359], ["Ca", "1b", 0, 0, 0.5], ["Os", "2d", "1/3", "2/3", 0.8418], ["O", "3e", 0.5, 0, 0], ["O", "6i", 0.1792, 0.8208, 0.6871]], "relaxed_in": "r²SCAN", "starting_structure": "a calculated one from the Alexandria database"}, "values": {"refractive_index_at_long_wavelengths": 2.41, "electronic_permittivity": 5.83, "refractive_index_at_589_nm": 2.71, "birefringence_at_long_wavelengths": 0.004, "birefringence_at_589_nm": 0.002, "abbe_number": null, "onset_of_direct_absorption_at_1_per_μm_eV": 2.75, "onset_above_band_gap_eV": 0.33, "onset_of_direct_absorption_at_10_per_μm_eV": 2.84, "direct_absorption_at_589_nm_per_μm": 0, "efficiency_of_an_ideal_solar_cell_0.5_μm_thick_by_direct_absorption_percent": 7.4}, "ground_state": {"method": "r²SCAN", "program": "dft", "energy_above_hull_meV_per_atom": 0, "magnetic_order": "antiferromagnetic"}, "notes_on_the_results": {"notes": ["Every transition is moved up by 1.26 eV, which makes the least direct gap 2.50 eV, as in HSE06. The band gap in HSE06 is 2.42 eV, and without phonons nothing is absorbed between the two.", "The transition across r²SCAN's least direct gap, at M, is forbidden or nearly so: its Kane energy 2|p|²/m is under 0.01 eV. No transition at that point up to 3.0 eV higher has a mean Kane energy of 1 eV.", "The polarisations' onsets lie close together: their spread, from where one reaches 1 per μm to where all do, is 0.04 eV.", "Up to 9 eV, the mean ε₂, smoothed by 0.1 eV, has peaks of 14 at 3.0 eV, 4.9 at 5.2 eV and 4.5 at 7.4 eV.", "The mean index rises by 0.4721 from 656 to 486 nm, for an Abbe number of 3.6, which doesn't count, since the crystal absorbs at or near those wavelengths.", "Sunlight (AM1.5G) offers 7.3 mA/cm² above the band gap of 2.42 eV, of which a film 500 nm thick on a mirror, with no reflection at its front, absorbs 3.8 by direct transitions. With only the radiative loss of a perfect absorber with that gap, a film's efficiency would be 7.4%. That is as uncertain as the absorption near the edge.", "The shift exceeds the gap that it corrects, so the strength of the absorption near the edge is uncertain. Where that absorption is strong, the index is uncertain too, even at long wavelengths. In a magnet one shift for all transitions is crude, and those within an ion's own shell, which colour many such crystals, are missing. If p, d or f levels of Os form a band edge, spin–orbit coupling mixes them, which can brighten a weak or forbidden transition, though not one that parity forbids.", "The remaining notes are on the crystal's structure and ground state.", "Without a U, the gap in r²SCAN of a compound with moments on an open d shell can be several times too narrow."]}, "run_times": {"this_property": ["HSE06 single point with band energies (15 atoms, 36 k-points, bands at 3 k-points, spin-polarised): 37 s on 16 vCPUs (AMD EPYC).", "r²SCAN single point with independent-particle optics (15 atoms, 243 k-points, 139 bands, k·p interpolation between the k-points, spin-polarised): 35 s on 16 vCPUs (AMD EPYC).", "r²SCAN single point with independent-particle optics (15 atoms, 243 k-points, 1 k-point for the optics, 50 empty bands, spin-polarised): 25 s on 16 vCPUs (AMD EPYC).", "Together these used 26 vCPU-minutes."]}}